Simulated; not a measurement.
{"formula": "MnScAlS4", "space_group": "Imma", "property": "band gap", "method": {"name": "HSE06, without phonons or spin–orbit coupling", "program": "dft", "known_error": "In our tests on eight chalcogenides of divalent manganese, HSE06 missed the measured gap by 0.3 eV on average, and was about 1 eV too narrow in the one oxide."}, "notes": ["Whether the gap is direct is judged in the zone of the magnetic cell, which is twice as large as the crystal's primitive cell and folds its bands.", "HSE06 can hold up moments and open a false gap in a compound that is really a metal, as many with one d electron or a mixed valence are.", "The remaining notes are on the crystal's structure and ground state.", "r²SCAN can choose the wrong magnetic order, or give one to a crystal that really has none."], "structure": {"cell": {"a": 7.296, "b": 7.363, "c": 10.388}, "sites": [["Mn", "4c", 0.25, 0.25, 0.25], ["Sc", "4a", 0, 0, 0], ["Al", "4e", 0, 0.25, 0.6325], ["S", "8h", 0, 0.0068, 0.2471], ["S", "8i", 0.2477, 0.25, 0.0001]], "relaxed_in": "r²SCAN", "starting_structure": "a calculated one from the Alexandria database"}, "values": {"band_gap_eV": 1.28, "gap_type": "direct", "least_direct_gap_eV": 1.28}, "ground_state": {"method": "r²SCAN", "program": "dft", "energy_above_hull_meV_per_atom": 42, "band_gap_eV": 0.39, "magnetic_order": "antiferromagnetic"}, "run_times": {"this_property": ["HSE06 single point with band energies (28 atoms, 18 k-points, bands at 7 k-points, spin-polarised): 1.7 min on 16 vCPUs (AMD EPYC)."]}}